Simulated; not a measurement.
{"formula": "Ba2ZnBi2", "space_group": "Cmc2_1", "property": "refractive index and optical absorption", "method": {"name": "r²SCAN+rVV10 by independent particles, moved to HSE06's gap, without excitons, local fields, phonons or spin–orbit coupling", "program": "dft"}, "notes": ["The remaining notes are on the crystal's structure and ground state.", "Without spin–orbit coupling, the gap in r²SCAN+rVV10 of a compound of Pb, Bi or Po can be far wider than the real one, as it is in PbTe and Bi₂Te₃.", "With spin–orbit coupling a gap in r²SCAN+rVV10 is usually too narrow, so it needn't be nearer the real one than the gap without."], "caution": "Some of these results are doubtful; see the notes after them.", "values": {"refractive_index_at_589_nm": null, "onset_of_direct_absorption_at_1_per_μm_eV": null}, "structure": {"cell": {"a": 4.893, "b": 18.263, "c": 8.443}, "sites": [["Ba", "4a", 0, 0.0291, 0], ["Ba", "4a", 0, 0.2103, 0.3168], ["Zn", "4a", 0, 0.4143, 0.1463], ["Bi", "4a", 0, 0.1619, 0.7154], ["Bi", "4a", 0, 0.4344, 0.7917]], "relaxed_in": "r²SCAN+rVV10", "starting_structure": "a calculated one from the Open Quantum Materials Database"}, "ground_state": {"method": "r²SCAN+rVV10", "program": "dft", "energy_above_hull_meV_per_atom": 55, "magnetic_order": "none"}, "notes_on_the_results": {"notes": ["The unshifted direct gap is under 0.15 eV. The dipoles grow as one over that gap, and a shift doesn't shrink them, so the absorption near the edge can be far too high. So none of the figures in these notes is given as a value.", "Optical spectrum by independent particles, in the DFT code with r²SCAN+rVV10, without excitons, local fields, phonons or spin–orbit coupling. Every transition is moved up by 0.16 eV, which makes the least direct gap 0.29 eV, as in HSE06. That is also its band gap.", "The transition across r²SCAN+rVV10's least direct gap, at Γ, is weak: its Kane energy 2|p|²/m is 0.77 eV, as a mean over polarisations (2.3 along a, 0.00 along b and 0.00 along c). The first one at that point whose mean Kane energy is 1 eV or more lies 0.19 eV higher.", "Averaged over polarisations, absorption reaches 1 per μm (10⁴ cm⁻¹) at 0.52 eV, which is 0.23 eV above the band gap of 0.29 eV, and 10 per μm at 1.59 eV. At 589 nm (2.10 eV) it is 34 per μm.", "Some polarisation reaches 1 per μm at 0.38 eV, and each has done so by 0.59 eV. But they don't all reach it at once until 0.85 eV, so no spread is given. By axis, it is first reached at 0.38 eV along a, 0.49 eV along b and 0.59 eV along c.", "Up to 7 eV, the mean ε₂, smoothed by 0.1 eV, has a peak of 16 at 2.9 eV.", "With the ions held, the mean permittivity is 13.99 in the static limit, for a long-wave index of 3.74 and a birefringence of 0.081. At 589 nm the mean refractive index is 4.59 (4.67 along a, 4.36 along b and 4.74 along c), with a birefringence of 0.387. That photon's energy lies above the direct gap, so the index there is the real part of a complex one, and can change fast with the wavelength. The mean index doesn't rise from 656 nm to 486, where it is 4.21 and 3.66, so it has no Abbe number.", "Sunlight (AM1.5G) offers 69.0 mA/cm² above the band gap of 0.29 eV, of which a film 500 nm thick on a mirror, with no reflection at its front, absorbs 65.2. With only the radiative loss of a perfect absorber with that gap, the film's efficiency would be 4.5%.", "The shift exceeds the gap that it corrects, so the strength of the absorption near the edge is uncertain. With Bi, spin–orbit coupling could lower the edge by anything from almost nothing to about 1.2 eV, and no value from this spectrum is corrected for that. If p, d or f levels of Bi form a band edge, spin–orbit coupling mixes them, which can brighten a weak or forbidden transition, though not one that parity forbids, and can shrink the spread between polarisations.", "The remaining notes are on the crystal's structure and ground state.", "The crystal lies 55 meV per atom above another structure of this formula, a measured one (COD 4315627) in space group Ibam."], "on_the_method": {"known_error": "Our tests don't cover a spectrum that fails its checks."}}, "run_times": {"this_property": ["HSE06 single point with band energies, 3 runs (10 atoms, 48 k-points): from 29 s (bands at 1 k-point) to 50 s (bands at 4 k-points) on 16 vCPUs (AMD EPYC), summing to 2.0 min.", "r²SCAN+rVV10 single point with independent-particle optics (10 atoms, 120 k-points, 60-point k-mesh for the optics, 146 bands, k·p interpolation between the k-points): 2.0 min on 4 vCPUs (Intel Xeon).", "r²SCAN+rVV10 single point with independent-particle optics (10 atoms, 120 k-points, 1 k-point for the optics, 35 empty bands): 87 s on 4 vCPUs (Intel Xeon).", "Together these used 46 vCPU-minutes."]}}